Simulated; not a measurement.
{"title": "SiH₂Cl* → SiH₂* + Cl*, at the two atoms of one dimer (Ge–SiH₂Cl and Ge–Cl) on Ge(001)-2×1, strained by −3.0% in its plane", "sort": "decomposition of an adsorbed fragment", "process": "epitaxy on Ge from the vapour, or its doping, pretreatment or contamination", "equation": "SiH₂Cl* → SiH₂* + Cl*", "surface": "Ge(001)-2×1, strained by −3.0% in its plane: rows of dimers, eight to a cell. It is clean but for the reacting site. The site is the two atoms of one dimer (Ge and Ge), of which the first bears SiH₂Cl and the second Cl. In the equation, * marks a group on the surface.", "series": [{"series": "decomposition of an adsorbed fragment, as the strain changes (reaction: SiH₂Cl* → SiH₂* + Cl*; crystal: Ge; face: (001)-2×1; cover of the other sites: none; other atom's group: Cl; at the two atoms of one dimer (Ge–SiH₂Cl and Ge–Cl))", "what_changes": "the strain", "here": "strained by −3.0% in its plane"}, {"series": "decomposition of an adsorbed fragment, as the crystal changes (reaction: SiH₂Cl* → SiH₂* + Cl*; face: (001)-2×1; cover of the other sites: none; site: the two atoms of one dimer; other atom's group: Cl; strain: strained by −3.0% in its plane)", "what_changes": "the crystal", "here": "Ge, at the two atoms of one dimer (Ge–SiH₂Cl and Ge–Cl)"}, {"series": "decomposition of an adsorbed fragment, as the reaction changes (crystal: Ge; face: (001)-2×1; cover of the other sites: none; other atom's group: Cl; strain: strained by −3.0% in its plane; at the two atoms of one dimer (Ge–SiH₂Cl and Ge–Cl))", "what_changes": "the reaction", "here": "SiH₂Cl* → SiH₂* + Cl*"}], "method": {"slab": "The slab has 7 atomic layers, and was built, before its strain, at the bulk's r²SCAN+rVV10 lattice constants. Its lowest two layers are held, as is the underside's ending of H. The top's reconstruction and cover were chosen, and weren't tested against others. For this record DFT relaxed all but the 64 held atoms of the slab's 149 (Ge₁₁₂SiH₃₄Cl₂), in a periodic cell of 15.52 by 15.52 Å at 90° (2.41 nm²) that is 25 Å high.", "dft": "Plane-wave PAW DFT in our DFT code, with a cutoff of 510 eV (around which the plane waves fade out), the single k-point (0.25, 0.25), Gaussian smearing of 0.02 eV and a dipole correction. Structures were converged on r²SCAN+rVV10's own forces, to 0.03 eV/Å unless a doubt says otherwise, by our optimiser, in which a learned potential only chooses the next point. Each energy is then a single point with a search for lower electronic states, magnetic ones included. The values in HSE06-D3(BJ), rev-vdW-DF2 and RPBE are such single points on r²SCAN+rVV10's structures, and not those methods' own minima or saddles. RPBE has no dispersion term, so can put a state that dispersion binds, as it does a large adsorbed molecule, far too high.", "search": "Paths were searched with the potential PET-MAD (PET-MAD-S 1.6, learned from r²SCAN without spin), with D3(BJ) added. From 7 choices of reacting atoms it relaxed 98 poses with the bonds half made, tried to climb from 11 of them to saddles, and drove the bonds from 10 other starts, and found 9 paths, repeats included. The choices were of these sorts: the group's Cl moves to a surface Ge atom that is two bonds from its site, and its Si atom bonds to a surface Ge atom that is bonded to its site; the group's Cl moves to a surface Ge atom that is two bonds from its site, and its Si atom bonds to a surface Ge atom that is two bonds from its site; the group's Cl moves to a surface Ge atom that is three or more bonds from its site, and its Si atom bonds to a surface Ge atom that is bonded to its site; the group's Cl moves to a surface Ge atom that is three or more bonds from its site, and its Si atom bonds to a surface Ge atom that is two bonds from its site. 3 of the lowest paths were then tried in DFT. The record gives one that runs downhill from the gas if there is one, and otherwise the lowest, preferring those without side reactions. Each saddle has a negative curvature in DFT, and was followed down on both sides. A lower path, or another reaction altogether, may exist.", "zero_point_terms": "They are harmonic, from the vibrations of 13 atoms at and around the reacting bonds, with all the others held. Each is for r²SCAN+rVV10's own states, and needn't suit a method whose value is between others. ", "warnings": "The optimiser's points go through the program's interface for dynamics, which can warn of a trajectory's energy whenever the search jumps to an unrelated structure. A real change of electronic state at a given structure shows against its single point, and is then listed as a doubt."}, "known_errors": ["This sort of step missed our check against measurements. Against a barrier that we estimated from the measured lifetime of SiH₃ on Si(001) and an assumed prefactor, with zero-point terms added and the lowest of our mechanisms, r²SCAN+rVV10 was 0.34 eV too low (36% of its size). On the same structures the error was 0.34 eV (37%) in HSE06-D3(BJ), 0.53 eV (56%) in rev-vdW-DF2, 0.40 eV (43%) in RPBE.", "In 94 random steps of this kind, a second search with two to four times the tries found a path more than 0.1 eV lower, or one with no barrier, in 6, where barriers averaged 1.0 eV. Six slower ones hadn't ended, and neither search can find a mechanism that wasn't among its routes.", "On our structures, mostly of non-metals, VASP's single points repeated 133 of r²SCAN+rVV10's barriers to 0.008 eV on average (1% of their mean size), and 159 reaction energies to 0.012 eV (1%). A finer k-mesh moved such values by under 0.01 eV on average (under 1%), and by 0.17 eV at most.", "Energies are electronic ones, extrapolated to no smearing, with no zero-point, thermal or entropy terms and no spin–orbit coupling. They hold for this slab and coverage, and the slab's size wasn't varied for this case."], "doubts": ["Some of these results are doubtful; see the notes after them."], "reacting_bonds": {"site_and_mechanism": "the group's Cl moves to a surface Ge atom that is three or more bonds from its site, and its Si atom bonds to a surface Ge atom that is two bonds from its site", "bonds_to_form": ["Cl147–Ge10", "Si146–Ge7"], "bonds_to_break": ["Si146–Cl147"]}, "outcome": "One saddle was found on the path.", "values": [{"quantity": "barrier", "definition": "The energy of the saddle less that of the surface before the step. The path itself starts 0.60 eV above the latter, and no barrier between those two was calculated.", "eV": {"r²SCAN+rVV10": 1.2, "HSE06-D3(BJ)": 1.38, "rev-vdW-DF2": 1.0, "RPBE": 1.29}, "agreement": "The slab's 3 methods with dispersion span 0.38 eV, or 32% of r²SCAN+rVV10's value.", "zero_point_term_to_add_eV": {"r²SCAN+rVV10": -0.03}}, {"quantity": "reverse barrier", "definition": "The energy of the saddle less that of the path's end.", "eV": {"r²SCAN+rVV10": 0.7, "HSE06-D3(BJ)": 0.73, "rev-vdW-DF2": 0.24, "RPBE": 0.47}, "agreement": "The slab's 3 methods with dispersion span 0.49 eV, or 70% of r²SCAN+rVV10's value.", "zero_point_term_to_add_eV": {"r²SCAN+rVV10": -0.01}}, {"quantity": "reaction energy", "definition": "The energy of the path's end less that of the surface before the step. It's negative where the step releases energy. The product is the minimum in which this path ends, relaxed again from a start with unpaired spins, and may not be the lowest.", "eV": {"r²SCAN+rVV10": 0.5, "HSE06-D3(BJ)": 0.64, "rev-vdW-DF2": 0.76, "RPBE": 0.82}, "agreement": "The slab's 3 methods with dispersion agree on the sign, and span 0.26 eV, or 52% of r²SCAN+rVV10's value. RPBE, without dispersion, has the same sign as r²SCAN+rVV10.", "zero_point_term_to_add_eV": {"r²SCAN+rVV10": -0.01}}, {"quantity": "reaction energy to the lowest product found", "definition": "The same equation's energy, to the lowest product of a separate search over sites and conformers, which was built by rule and relaxed by DFT. No path to that product was calculated. This case's series take this value. Its route or site, before it relaxed: the group's Si atom bridges to a Ge atom of the next dimer along the row, and what it loses takes that dimer's other atom. In it Ge15 is bonded to Ge27, Si146, Ge16 and Ge31; Ge16 is bonded to Cl147, Ge28, Ge32 and Ge15; Si146 is bonded to H149, H148, Ge11 and Ge15; Cl147 is bonded to Ge16.", "eV": {"r²SCAN+rVV10": -0.05, "HSE06-D3(BJ)": -0.01, "rev-vdW-DF2": 0.08, "RPBE": 0.09}, "agreement": "The slab's 3 methods with dispersion disagree on the sign, and span 0.13 eV. RPBE, without dispersion, has the opposite sign to r²SCAN+rVV10."}], "rate_constants": {"about": "log₁₀ of rates in s⁻¹ over one saddle at one site, by harmonic transition-state theory. Each takes its method's energies, and r²SCAN+rVV10's quantum vibrations of the atoms that the zero-point terms cover, with those under 50 cm⁻¹ raised to that. The spread is that of the methods with dispersion. It isn't the whole error, since tunnelling, other paths, anharmonic motion and the other atoms' entropy are left out. None is given where a barrier is too low for the theory, or from a molecule that the method binds by under 3kT. They haven't been checked against measurements, and aren't rates of growth or etching.", "tables": [{"of": "From the surface before the step over the saddle. ", "rates": [{"celsius": 300, "log10_per_second": {"r²SCAN+rVV10": 1.8, "HSE06-D3(BJ)": 0.2, "rev-vdW-DF2": 3.5, "RPBE": 1.0}, "spread_in_decades": 3.3}, {"celsius": 400, "log10_per_second": {"r²SCAN+rVV10": 3.3, "HSE06-D3(BJ)": 2.0, "rev-vdW-DF2": 4.8, "RPBE": 2.6}, "spread_in_decades": 2.8}, {"celsius": 500, "log10_per_second": {"r²SCAN+rVV10": 4.5, "HSE06-D3(BJ)": 3.3, "rev-vdW-DF2": 5.7, "RPBE": 3.9}, "spread_in_decades": 2.4}]}, {"of": "Backwards from the path's end over the saddle.", "rates": [{"celsius": 300, "log10_per_second": {"r²SCAN+rVV10": 6.7, "HSE06-D3(BJ)": 6.4, "rev-vdW-DF2": 10.7, "RPBE": 8.7}, "spread_in_decades": 4.3}, {"celsius": 400, "log10_per_second": {"r²SCAN+rVV10": 7.6, "HSE06-D3(BJ)": 7.3, "rev-vdW-DF2": 11.0, "RPBE": 9.3}, "spread_in_decades": 3.7}, {"celsius": 500, "log10_per_second": {"r²SCAN+rVV10": 8.3, "HSE06-D3(BJ)": 8.0, "rev-vdW-DF2": 11.2, "RPBE": 9.8}, "spread_in_decades": 3.2}]}]}, "notes": ["The search met a form of the surface 0.03 eV below the one that it began from, and energies count from the lower. A state that doesn't share that form may be too high by about as much."], "states": {"about": "All of these are r²SCAN+rVV10's, unless a key names another method. An atom's number is its place in the cell, and a bonded neighbour is any atom within about 1.3 times the sum of the covalent radii, which at a saddle can be a mere contact. Energies count from the surface before the step, with any arriving gas far away. An imaginary wavenumber is from DFT's curvature along a direction that the optimiser's model gave, so its size is a lower limit. Stiff vibrations are the harmonic ones above 1300 cm⁻¹, of the atoms around the reacting bonds alone. Bader's charges are left out where their basins were doubtful, and on a slab with covalent bonds between like atoms, where their signs can mislead. Löwdin's are on another scale, and are too positive by the electrons that their orbitals miss, as their mean shows. Atoms' moments are Hirshfeld's. A slab's gap and edges are those of the whole thin slab at its k-points, surface states and underside included, so they aren't the material's own. Those points omit Γ, so they can overstate even the slab's gap, and serve only to compare states. The dipole is the whole cell's, and is positive where its positive end is on top.", "in_order": [{"state": "the surface before the step", "is": "a minimum", "energy_eV": 0.0, "lengths_Å": {"Cl147–Ge10": 3.51, "Si146–Ge7": 4.78, "Si146–Cl147": 2.08}, "stiff_vibrations_per_cm": [2216, 2234], "bonded_neighbours_Å": {"Ge7": "Ge19 2.41, Ge23 2.41, Ge8 2.52", "Ge10": "Ge22 2.41, Ge26 2.41, Ge9 2.53", "Si146": "H149 1.48, H148 1.48, Cl147 2.08, Ge11 2.36", "Cl147": "Si146 2.08"}, "loewdin_charges_e": {"Ge7": 0.21, "Ge10": 0.22, "Si146": 0.67, "Cl147": -0.25, "mean of all atoms": 0.03}, "gap_eV": {"r²SCAN+rVV10": 0.8, "HSE06-D3(BJ)": 1.18}, "band_edges_from_the_vacuum_eV": {"r²SCAN+rVV10": {"highest_filled": -5.13, "lowest_empty": -4.32}, "HSE06-D3(BJ)": {"highest_filled": -5.25, "lowest_empty": -4.07}}, "dipole_e_Å": -0.23}, {"state": "the path's start", "is": "a minimum", "energy_eV": 0.6, "lengths_Å": {"Cl147–Ge10": 3.49, "Si146–Ge7": 4.29, "Si146–Cl147": 2.08}, "other_bonds_since_the_reactants": "Ge3–Ge35 formed"}, {"state": "the saddle", "is": "a saddle", "energy_eV": 1.2, "lengths_Å": {"Cl147–Ge10": 2.46, "Si146–Ge7": 2.87, "Si146–Cl147": 2.46}, "angles_deg": {"Si146–Cl147–Ge10": 113, "Cl147–Si146–Ge7": 162}, "imaginary_wavenumber_per_cm": 164, "stiff_vibrations_per_cm": [2195, 2240], "bonded_neighbours_Å": {"Ge7": "Ge19 2.46, Ge23 2.49, Ge8 2.64, Si146 2.87", "Ge10": "Ge26 2.42, Ge22 2.43, Ge9 2.64, Cl147 2.46", "Si146": "H148 1.48, H149 1.48, Ge11 2.42, Ge7 2.87, Cl147 2.46", "Cl147": "Si146 2.46, Ge10 2.46"}, "loewdin_charges_e": {"Ge7": -0.08, "Ge10": 0.23, "Si146": 0.53, "Cl147": -0.22, "mean of all atoms": 0.03}, "gap_eV": {"r²SCAN+rVV10": 0.46, "HSE06-D3(BJ)": 0.76}, "dipole_e_Å": -0.33, "other_bonds_since_the_reactants": "Ge3–Ge35 formed"}, {"state": "the path's end", "is": "a minimum", "energy_eV": 0.5, "lengths_Å": {"Cl147–Ge10": 2.2, "Si146–Ge7": 2.43, "Si146–Cl147": 4.17}, "stiff_vibrations_per_cm": [2179, 2208], "bonded_neighbours_Å": {"Ge7": "Si146 2.43, Ge23 2.44, Ge19 2.48, Ge8 2.50", "Ge10": "Cl147 2.20, Ge26 2.43, Ge22 2.44, Ge9 2.52", "Si146": "H148 1.49, H149 1.49, Ge7 2.43, Ge11 2.44", "Cl147": "Ge10 2.20"}, "loewdin_charges_e": {"Ge7": -0.02, "Ge10": 0.3, "Si146": 0.41, "Cl147": -0.27, "mean of all atoms": 0.03}, "moments_muB": {"cell": 0.0, "Ge8": 0.52, "Ge9": -0.51}, "gap_eV": {"r²SCAN+rVV10": 0.48, "HSE06-D3(BJ)": 0.8}, "dipole_e_Å": -0.37}]}, "structures": {"about": "Positions in Å of the reacting groups and the atoms that hold them, with the vacuum along +z. The slab is periodic in its plane, so two bonded atoms may be printed a cell apart. The minima and saddles are r²SCAN+rVV10's.", "the path's start": "Ge7 8.35 4.05 16.00; Ge8 11.06 4.04 16.05; Ge9 0.54 7.78 15.99; Ge10 2.92 7.77 15.13; Ge11 8.45 7.80 15.50; Ge19 7.72 2.36 14.38; Ge22 3.82 5.70 14.29; Ge23 7.85 5.77 14.30; Ge26 3.81 9.85 14.30; Si146 7.54 7.92 17.68; Cl147 5.47 7.84 17.52; H148 7.95 6.79 18.55; H149 7.86 9.21 18.34", "the saddle": "Ge7 8.46 4.30 15.89; Ge8 11.08 4.06 16.05; Ge9 0.70 7.77 16.10; Ge10 3.23 7.78 15.37; Ge11 8.30 7.67 15.47; Ge19 7.68 2.44 14.49; Ge22 3.86 5.70 14.27; Ge23 7.94 5.79 13.97; Ge26 3.79 9.84 14.25; Si146 6.79 6.42 16.88; Cl147 4.88 7.93 17.19; H148 5.83 5.56 16.16; H149 6.88 6.21 18.35", "the path's end": "Ge7 8.53 4.13 15.60; Ge8 11.02 3.89 15.59; Ge9 0.76 7.75 15.61; Ge10 3.28 7.77 15.44; Ge11 8.46 7.53 15.60; Ge19 7.78 2.07 14.44; Ge22 3.86 5.69 14.32; Ge23 7.96 5.82 13.94; Ge26 3.79 9.85 14.29; Si146 7.67 5.81 17.14; Cl147 4.06 7.86 17.50; H148 6.19 5.79 17.06; H149 8.11 5.83 18.56"}, "notes_on_the_results": {"doubts": ["A further relaxation, which began with an unpaired electron on each lone dangling bond, lowered the path's end by 0.10 eV in r²SCAN+rVV10, and the values use that form. The way to it wasn't calculated, and any other state with two such bonds may be too high by about as much.", "The path's start lies 0.60 eV above the surface before the step. No path up to it was converged, so a higher saddle may lie there.", "By the saddle, Ge3–Ge35 formed too. The equation doesn't show that, and the energies include it."]}, "run_times": ["relaxations with the learned potential PET-MAD and D3(BJ) (149 atoms): 73 s on 8 vCPUs (AMD EPYC).", "r²SCAN+rVV10 relaxation in our DFT code, with the learned potential PET-MAD choosing the steps, 17 runs (149 to 151 atoms): 145 to 3,278 s each on 16 vCPUs (AMD EPYC, AMD EPYC 9755, Intel Xeon, Intel Xeon 6975P-C).", "r²SCAN+rVV10 single point in our DFT code, with a search for lower electronic states, 17 runs (149 atoms): 221 to 1,600 s each on 16 vCPUs (AMD EPYC, Intel Xeon).", "search for the step's paths with the learned potential PET-MAD and D3(BJ) (149 atoms): 2,464 s on 16 vCPUs (AMD EPYC).", "r²SCAN+rVV10 search for saddles and their ends in our DFT code, with the learned potential PET-MAD choosing the steps (149 atoms): 5,586 s on 16 vCPUs (Intel Xeon).", "rev-vdW-DF2 single point in our DFT code, with a search for lower electronic states, 2 runs (149 atoms): 248 to 598 s each on 16 vCPUs (Intel Xeon).", "RPBE single point in our DFT code, with a search for lower electronic states, 2 runs (149 atoms): 135 to 418 s each on 16 vCPUs (AMD EPYC, Intel Xeon).", "HSE06-D3(BJ) single point in our DFT code, with a search for lower electronic states, 2 runs (149 atoms): 37 to 39 s each on one H100.", "rev-vdW-DF2 single points on 2 structures in our DFT code, with a search for lower electronic states (149 atoms): 531 s on 16 vCPUs (AMD EPYC).", "RPBE single points on 2 structures in our DFT code, with a search for lower electronic states (149 atoms): 629 s on 16 vCPUs (Intel Xeon).", "HSE06-D3(BJ) single points on 2 structures in our DFT code, with a search for lower electronic states (149 atoms): 80 s on one H100.", "r²SCAN+rVV10 force constants by finite differences in our DFT code, 3 runs (149 atoms): 1,928 to 11,256 s each on 16 vCPUs (AMD EPYC, Intel Xeon).", "search for the lowest product with the learned potential PET-MAD and D3(BJ) (149 atoms): 589 s on 16 vCPUs (AMD EPYC)."]}